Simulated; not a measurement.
{"formula": "ZrCo4Au", "space_group": "F-43m", "property": "Bader charges", "method": {"name": "r²SCAN, with Bader's analysis of the density", "program": "our DFT code", "known_error": "In our tests on over 100 crystals, our DFT code's and VASP's mean charges of an element differed by 0.01 e in the median, and by about 0.3 e at most, in perchlorates, where our DFT code's match a calculation with all the electrons."}, "notes": ["A Bader charge is not an oxidation state: in a salt it's usually smaller, and in an alloy it also counts how the atoms share the space.", "Our own script averages the atoms' charges, and gives any maximum of the density on a bond between two like atoms of a non-metal or metalloid to those atoms.", "Electrons between the atoms, as in an electride, count as an atom's unless the density has a maximum there.", "The values leave out spin–orbit coupling.", "The remaining notes are on the crystal's structure and ground state.", "r²SCAN puts the magnetic metals Cr, Fe and Co too low in energy beside many of their compounds, so one that has been made can seem unstable, most of all where that element is among its competing phases.", "r²SCAN can give a metal moments that are too large, or that the real one lacks, and can choose the wrong order."], "structure": {"cell": {"a": 6.857}, "sites": [["Zr", "4a", 0, 0, 0], ["Co", "16e", 0.6258, 0.6258, 0.6258], ["Au", "4c", 0.25, 0.25, 0.25]], "relaxed_in": "r²SCAN", "starting_structure": "a calculated one from the Alexandria database"}, "values": {"mean_charges_e": {"Zr": 1.64, "Co": -0.19, "Au": -0.88}, "mean_basin_volumes_Å3": {"Zr": 12.8, "Co": 12.1, "Au": 19.6}}, "ground_state": {"method": "r²SCAN", "program": "our DFT code", "energy_above_hull_meV_per_atom": 46, "magnetic_order": "ferromagnetic"}, "run_times": {"this_property": ["Our DFT code, r²SCAN single point with Bader charges (6 atoms, 10×10×10 k-mesh, spin-polarised): 33 s on 4 vCPUs (AMD EPYC)."]}}